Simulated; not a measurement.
{"formula": "RhAuSb4", "space_group": "P2_1/c", "property": "band gap", "method": {"name": "HSE06, without phonons or spin–orbit coupling, but for the values that name the coupling", "program": "dft", "known_error": "In our tests HSE06 closed several narrow gaps, of up to 0.3 eV, and an optical one of 0.75 eV. A zero can also be false where the real crystal has a lower symmetry."}, "values": {"band_gap_eV": 0.0, "band_gap_with_spin_orbit_eV": 0.0}, "structure": {"cell": {"a": 6.557, "b": 6.548, "c": 6.551, "beta": 90.19}, "sites": [["Rh", "2a", 0, 0, 0], ["Au", "2d", 0.5, 0, 0.5], ["Sb", "4e", 0.1111, 0.131, 0.632], ["Sb", "4e", 0.3633, 0.6188, 0.6167]], "relaxed_in": "r²SCAN", "starting_structure": "a calculated one from the Alexandria database"}, "ground_state": {"method": "r²SCAN", "program": "dft", "energy_above_hull_meV_per_atom": 27, "band_gap_eV": 0.0, "band_gap_with_spin_orbit_eV": 0.0, "magnetic_order": "none"}, "notes_on_the_results": {"notes": ["The valence and conduction bands overlap, by at least 0.58 eV.", "When HSE06 is made self-consistent with spin–orbit coupling, any gap is still under 0.05 eV."]}, "run_times": {"this_property": ["HSE06 single point with band energies (12 atoms, 54 k-points, bands at 9 k-points): 41 s on 16 vCPUs (AMD EPYC).", "HSE06+SOC single point with band energies (12 atoms, 54 k-points, bands at 3 k-points): 6.9 min on 16 vCPUs (AMD EPYC).", "Together these used 2.0 vCPU-hours."]}}